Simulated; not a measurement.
{"material": "amorphous Hf₉₁Si₉ oxide", "nominal_atomic_percent": {"Hf": 30.33, "O": 66.67, "Si": 3.0}, "how_its_cells_were_made": "The learned potential PET-MAD-S 1.6 cooled 6 melts of about 99 atoms (starting temperature 4100 to 4500 K) at 90 to 98 K/ps, with its pressure corrected to DFT's, to 45% of their starting temperature, and then to 300 K in a few ps. VASP, in r²SCAN+rVV10 without spin, then relaxed each glass's atoms and volume at 0 K. Springs kept the hot anions from pairing. So fast a quench leaves more disorder than a real glass has, and the composition may really crystallise or unmix.", "cell": "Number 2 of 6. One cell's values scatter about the glass's.", "atoms_in_the_cell": {"Hf": 30, "O": 66, "Si": 3}, "structure": {"method": "A learned potential's quench, last relaxed in r²SCAN+rVV10 by our DFT code.", "cubic_cell_side_angstrom": 10.676, "positions_angstrom": {"Hf": [[6.98, 1.23, 4.96], [7.87, 7.43, 0.63], [8.87, 2.54, 10.29], [4.43, 6.3, 4.67], [0.09, 9.26, 1.06], [0.04, 1.86, 2.13], [2.46, 9.12, 6.88], [2.09, 3.49, 0.14], [0.87, 0.63, 8.45], [2.0, 8.08, 3.77], [10.53, 10.12, 4.92], [7.91, 5.25, 5.8], [4.69, 7.21, 1.4], [0.13, 4.35, 7.89], [5.01, 3.99, 6.69], [0.99, 4.93, 3.31], [4.73, 0.81, 7.67], [4.15, 3.6, 2.83], [6.85, 5.3, 9.19], [10.04, 7.7, 8.5], [7.37, 8.35, 6.49], [7.89, 4.14, 2.62], [5.0, 9.43, 4.53], [9.94, 2.73, 5.19], [5.3, 8.38, 9.17], [3.05, 5.9, 8.39], [8.01, 10.21, 9.36], [2.32, 2.21, 5.51], [3.11, 0.08, 10.54], [5.75, 2.13, 0.48]], "O": [[9.27, 7.89, 2.06], [1.88, 0.76, 1.71], [9.67, 4.41, 6.23], [4.74, 1.23, 9.67], [1.84, 4.35, 9.03], [8.35, 6.01, 3.86], [0.49, 2.45, 7.12], [6.0, 7.7, 5.06], [7.37, 1.08, 10.45], [0.65, 9.26, 8.0], [8.97, 8.61, 4.65], [8.73, 9.22, 7.73], [7.89, 5.42, 1.17], [2.51, 6.05, 3.86], [6.99, 4.41, 7.4], [9.31, 4.06, 9.05], [0.47, 9.46, 3.17], [3.54, 2.46, 7.1], [3.63, 5.59, 6.51], [5.99, 5.07, 5.19], [1.2, 10.13, 10.31], [6.88, 3.52, 10.19], [6.28, 7.25, 7.81], [6.84, 8.96, 10.37], [9.0, 0.87, 5.36], [3.46, 7.86, 8.23], [8.73, 6.82, 6.68], [8.42, 6.63, 9.42], [0.15, 2.82, 0.38], [4.32, 0.71, 1.52], [0.75, 6.3, 7.78], [8.62, 2.59, 1.62], [9.62, 1.0, 9.09], [6.72, 10.1, 5.72], [3.02, 6.26, 10.59], [3.07, 9.95, 3.59], [5.98, 2.02, 6.51], [0.99, 5.35, 1.22], [3.95, 3.78, 4.83], [1.79, 7.89, 1.64], [1.45, 0.33, 6.32], [1.01, 8.6, 5.51], [6.12, 10.03, 8.22], [9.81, 0.29, 1.48], [1.21, 3.77, 5.03], [3.36, 1.75, 3.79], [0.49, 7.38, 10.25], [4.7, 5.49, 2.62], [5.78, 6.65, 10.35], [9.31, 8.95, 10.3], [4.16, 7.92, 3.19], [7.92, 3.21, 4.68], [0.53, 1.38, 4.15], [6.44, 7.74, 1.98], [0.13, 6.76, 3.75], [10.0, 3.67, 3.28], [2.06, 3.44, 2.33], [3.03, 10.48, 8.43], [6.08, 3.05, 2.41], [3.41, 8.02, 5.43], [4.04, 3.31, 0.69], [5.79, 0.41, 3.66], [4.09, 8.91, 0.13], [4.76, 4.81, 8.61], [2.08, 1.79, 9.73], [4.07, 10.34, 6.13]], "Si": [[1.57, 6.7, 0.54], [3.18, 0.59, 2.69], [9.29, 7.37, 3.62]]}}, "density": {"method": "The volume that VASP's r²SCAN+rVV10 gave after the learned potential's quench.", "known_error": "It was 4% from the measured density (root mean square) in 45 oxide glasses and dense films.", "g_per_cm3": 8.86}, "thermal_conductivity": {"method": "Calculated by the harmonic theory of Allen and Feldman, in r²SCAN+rVV10 without spin, by our plane-wave PAW DFT code. That relaxed the cell's atoms again at its volume, to 0.003 eV/Å, and found its force constants by perturbation theory, at 500 eV and Γ. They were interpolated to 4×4×4 wavevectors, with the long-ranged forces of the Born charges. A mode's diffusivity sums its couplings to the others by the heat flux, and we gave that sum's delta function a Gaussian's standard deviation of 1.2 meV, which is four spacings of the lower half of the modes. The modes have Bose–Einstein statistics, and the structure is frozen at every temperature. Anharmonicity, the long free paths of sound waves, any electrons' heat and a film's interfaces are left out.", "known_error": "It usually reads low, and it failed its check on films. For about 55 bulk oxide glasses at room temperature, it gave a median 0.8 of the measured value, and 0.65 to 1.1 for eight in ten. About a quarter of those were measured as diffusivities, which we multiplied by our own heat capacities. For 19 oxide and nitride films the median was 0.8 too, but that range was 0.5 to 1.6, and it predicted the changes between one laboratory's films no better than assuming none. In–Zn and In–Ga–Zn oxides read 0.45 to 0.75, and no oxide of Hf or Zr could be checked. Other temperatures are nearly unchecked, and the cold values can be much lower still, as Si₃N₄'s was at 100 K.", "at_300_k_w_per_m_k": 0.79, "along_x_y_and_z_at_300_k_w_per_m_k": [0.767, 0.839, 0.763], "by_temperature_w_per_m_k": {"100 K": 0.379, "150 K": 0.529, "200 K": 0.644, "250 K": 0.729, "300 K": 0.79, "400 K": 0.867, "500 K": 0.91, "600 K": 0.936}}, "dielectric_response": {"method": "Perturbation theory in r²SCAN+rVV10 by our DFT code, on a shifted 2×2×2 mesh, with the ions' part from the harmonic modes at Γ. One soft mode can dominate that part in a cell.", "known_error": "These weren't themselves checked against measurements. In 356 oxide cells both constants were a median 2% above those of a method in VASP, whose static constant erred by about 25% against measured oxides. That one was 1.6 to 1.8 times too high for five of nine films with much La or Zr, and only 0.4 to 0.6 of the four highest measured constants, those of Nb₂O₅, SrTa₂O₆, LaLuO₃ and a bismuth borate.", "electronic_dielectric_constant": 4.19, "static_dielectric_constant": 19.0, "mean_born_charges_e": {"Hf": 4.98, "O": -2.43, "Si": 3.57}}, "run_times": ["r²SCAN+rVV10 relaxation, perturbation theory with a field and Allen–Feldman sums in our DFT code (99 atoms): 818 s on 16 vCPUs (AMD EPYC)."]}